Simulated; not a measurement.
{"formula": "Co2MoGa", "space_group": "P4/mmm", "property": "altermagnetism and spin splitting", "method": {"name": "r²SCAN", "program": "dft", "known_error": "Its classing of a given order agreed with a second analysis for all 137 antiferromagnets in our tests, so it is as sure as the calculated order and structure."}, "notes": ["In the calculated order, spins are opposed in all of the Co–Co pairs at 2.76 Å and in none at 3.11 Å. The real crystal's pattern can be another.", "The remaining notes are on the crystal's structure and ground state.", "r²SCAN puts the magnetic metals Cr, Fe and Co too low in energy beside many of their compounds, so one that has been made can seem unstable, most of all where that element is among its competing phases.", "r²SCAN can give a metal moments that are too large, or that the real one lacks, and can choose the wrong order."], "values": {"is_altermagnet": false, "largest_spin_moment_within_a_sphere_μB": 1.31}, "structure": {"cell": {"a": 2.758, "c": 6.582}, "sites": [["Co", "2g", 0, 0, 0.2641], ["Mo", "1c", 0.5, 0.5, 0], ["Ga", "1d", 0.5, 0.5, 0.5]], "relaxed_in": "r²SCAN", "starting_structure": "a calculated one from the Alexandria database"}, "ground_state": {"method": "r²SCAN", "program": "dft", "energy_above_hull_meV_per_atom": 65, "magnetic_order": "antiferromagnetic"}, "notes_on_the_results": {"notes": ["It isn't an altermagnet, since a translation takes one spin's atoms to the other's, which makes the two spins' bands the same at every k-point. None of the orders that were searched is one."]}}